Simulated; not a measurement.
{"formula": "InGa7N8", "space_group": "Cm", "property": "barrier to an ion's migration", "of": {"ion": "In", "charge": 3, "mechanism": "interstitial", "path": "the easiest"}, "method": {"name": "a search for hops in the learned potential PET-MAD, which gave no path to be calculated in r²SCAN", "program": "UPET 0.3.1 and ASE 3.30", "known_error": "For insulators' own interstitials we have compared only four barriers with measurements, and plain r²SCAN was 0.2 to 0.4 eV too low for F in three fluorites, and 0.06 for Ag in AgBr."}, "notes": ["The search ran in the learned potential PET-MAD, in a supercell of 64 atoms that repeats every 10.0 Å, with the crystal's lattice held. The interstitial and its saddles were then relaxed again in a cell of 320 atoms (15.4 Å), whose energies are given. The potential has no notion of charge.", "Within one search, any second potential only recalculates the energies, with no atom moved, and its figures aren't given here.", "The remaining notes are on the crystal's structure and ground state.", "The gap in r²SCAN is typically 20 to 30% too narrow, by our tests."], "structure": {"cell": {"a": 10.509, "b": 6.455, "c": 7.669, "beta": 133.15}, "sites": [["In", "2a", 0, 0, 0], ["Ga", "2a", 0.0865, 0, 0.6668], ["Ga", "2a", 0.501, 0, 0.0054], ["Ga", "2a", 0.578, 0, 0.6665], ["Ga", "4b", 0.2498, 0.2524, 0.5026], ["Ga", "4b", 0.3363, 0.2496, 0.1729], ["N", "2a", 0.2018, 0, 0.0009], ["N", "2a", 0.2747, 0, 0.6686], ["N", "2a", 0.69, 0, 0.0039], ["N", "2a", 0.7544, 0, 0.6489], ["N", "4b", 0.0246, 0.2636, 0.1807], ["N", "4b", 0.4376, 0.2522, 0.5038]], "relaxed_in": "r²SCAN", "starting_structure": "an ordered model of a disordered alloy, made by putting other elements into a structure from the Materials Project or the Crystallography Open Database and relaxing it with the learned potential PET-OMat"}, "values": {"barrier_eV": null}, "ground_state": {"method": "r²SCAN", "program": "dft", "energy_above_hull_meV_per_atom": 30, "magnetic_order": "none"}, "notes_on_the_results": {"notes": ["No barrier is given, since in the learned potential PET-MAD the extra In takes a site of Ga and pushes that atom out, which would then move on in its place.", "The interstitial can rest in several forms. The lowest turned up only along one of the paths, and is at (0.50, 0.00, 0.97), with 4 N at 2.08 to 2.24 Å and 2 Ga at 2.69 to 3.05 Å (1 atom of Ga has moved 2.4 Å). Form A, which is 0.12 eV higher, is at (0.30, 0.30, 0.16), with 4 N at 2.02 to 2.33 Å and 1 Ga at 2.51 Å (1 atom of Ga has moved 2.1 Å). Form B, which is 0.35 eV higher, is at (0.21, 0.50, 0.24), with 5 N at 2.05 to 2.34 Å and 5 Ga at 2.52 to 2.68 Å (1 atom of Ga has moved 1.1 Å). Form C, which is 0.84 eV higher, is at (0.53, 0.16, 0.89), with 4 N at 2.04 to 2.36 Å, 1 more N at 2.44 Å and 4 Ga at 2.50 to 2.70 Å (1 atom of Ga has moved 1.1 Å).", "Energies are counted from the interstitial's lowest form. The interstitial's lowest hops are one from form C to form C, of 2.11 Å along b, with its saddle at 1.48 eV; one from form A to form C, of 2.10 Å, at 1.51 eV; one from form C to form C, of 5.37 Å in the ab plane, at 1.62 eV (2.07 in the smaller cell); one from form B to form C, of 5.60 Å along ⟨122⟩, at 1.83 eV in the smaller cell; one from form A to form B, of 2.02 Å along ⟨1 2 −1⟩, at 1.83 eV in the smaller cell. A saddle that is given only for the smaller cell couldn't be followed into the larger. Of 50 candidate hops, 22 were followed to a saddle.", "As the potential relaxes them, without DFT, the hops that it followed to a saddle cross the crystal in the ab plane at 1.62 eV, which fails a check and may be far off. That figure doesn't count as a value. Halfway along, and roughly relaxed by the potential in the smaller cell, 2 hops whose saddles weren't reached lie at 0.85 eV and 1.29 eV. The search broke down there, so that is no result. Their bands had their highest images at 40.46 eV and 11.91 eV when given up, which is no result either. Every barrier, place, length and energy here, but the perfect crystal's, comes from structures that the learned potential relaxed and DFT didn't."]}, "run_times": {"this_property": ["The learned potential PET-MAD, relaxations and nudged elastic bands for an interstitial's hops (65 atoms, at least 22 paths, minima and saddles relaxed again with 321 atoms): 2.1 h on 16 vCPUs (AMD EPYC)."]}}